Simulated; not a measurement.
{"defect": "a vacancy of O", "passivant": "2 F", "place": "1.9 Å into the amorphous Al₂O₃ from interface 1, bixbyite In₂O₃(001) under amorphous Al₂O₃", "stack": "amorphous Al₂O₃ on bixbyite In₂O₃(001)", "series": ["the passivants of one O vacancy (at O203, a vacancy of O) in a stack of amorphous Al₂O₃ on bixbyite In₂O₃(001), by the passivant", "2 F at the O vacancy of amorphous Al₂O₃ in a stack of amorphous Al₂O₃ on bixbyite In₂O₃(001), by its depth at interface 1, bixbyite In₂O₃(001) under amorphous Al₂O₃"], "model": "The clean cell has 230 atoms and is 10.2 × 10.2 Å in the plane. It repeats 15 Å of bixbyite In₂O₃ and 12 Å of amorphous Al₂O₃, with no vacuum. The periodic stack has 15 Å of bixbyite In₂O₃(001), at its own lattice, and 12 Å of amorphous Al₂O₃, with two abrupt interfaces and no hydrogen. The glass was melted and quenched between the crystal's faces, with springs to keep the crystal whole, on the learned potential NEP89, and then annealed on the learned potential PET-MAD, while a restraint kept the layers from polarising along the normal. This one was chosen from 8 that r²SCAN relaxed, by their energies, gaps, built-in fields and odd coordinations. r²SCAN aged it by keeping whichever of 140 local disturbances lowered it, and relaxed its atoms and its period. It is one model of many possible local structures. The disorder of so small a cell leaves a built-in field of about 0.5 V/nm in the film, in HSE06, which shifts its levels with depth.", "method": "Plane-wave PAW DFT in our DFT code, with waves that fade out about a cutoff of 510 eV and end at 561, the one k-point (¼, ¼, ¼) and 0.01 eV of Gaussian smearing. The meta-GGA r²SCAN and the screened hybrid HSE06 each relaxed all the atoms, at a fixed lattice. The learned potential PET-MAD, which knows no charge, relaxed 50 starts of the bare defect and 114 with the passivant, and proposed their forms. Rough neutral single points, and then the relaxed states' orbitals, suggested which charges could be stable with the Fermi level between about -0.2 and 4.2 eV on HSE06's scale below. No charge past ±4 was tried, nor past ±2 in a cell that differs from the clean one only by an O atom or an added H. r²SCAN relaxed the likeliest forms, and any that were built by rule, with the charge +2, +1 or 0 when bare and +2, +1 or 0 with the passivant. In each charge that the bare defect or the passivated one held, it also relaxed any new form among the lowest two that another learned potential found from those forms and 32 or more distortions. For the bare and the passivated defect that search had two rounds, whose starts and forms are counted together, repeats included. The second had more and other distortions, and handed up to twice as many forms to r²SCAN. HSE06 relaxed the lowest of them, and further starts. Each charge's lowest state was then solved again with a free spin and a search for lower electronic states. A charge counts only if it stays at the defect, and its periodic images are removed by this study's own solution of Komsa and Pasquarello's model for layered dielectrics. The single points are only of the charges that HSE06 holds. So small a cell can't show a shallow level. A layer's band edges are calculated apart, in the same functional on a k-mesh, and lined up by the potential at its inner atoms. They are the bulk material's, and lack a thin layer's confinement, though a monolayer's are those of the lone sheet. A crystal's have r²SCAN's shift from spin–orbit coupling, which nothing else has, and a glass's lie in the tails of its bands. No energy has vibrations or temperature.", "known_errors": "Against 10 measured activation energies of H₂'s reaction with dangling bonds and of the H's loss, with zero-point terms, HSE06 was 0.35 eV off on average (16% of their size). That missed our marks, but beat predicting no change between like cases. The others' mean misses were: HISS 0.36 eV (17%), r²SCAN 0.39 eV (18%). At the Si and Ge of a channel, its barriers counted from H₂ in the gas were on average 0.33 eV too low (21%), and its energies to free an H atom 0.48 eV too high (18%). Some of the measured barriers count from H₂ dissolved in the oxide, which could move that first error by 0.1 eV (6%) either way. Those are all in Si, SiGe, SiC or SiO₂, and no other material's, passivant's or step's energy was checked. r²SCAN's anharmonic X–H stretches were on average 2.6% from 12 measured ones, some of them on free surfaces. That failed our check, as it did no better between like cases than predicting no change. Against 10 measured levels of dangling bonds at Si and SiC under SiO₂, HSE06 was 0.58 eV off on average (28% of the gap). That failed our check, as it did no better between like cases than predicting no change. On Si its +1/0 levels were on average 0.31 eV too low (28%), and its 0/−1 levels 0.13 eV too high (12%). On SiC those of a C adatom over a second-layer C, which may not be the measured centre, were 2.01 eV too high (62%). Against 46 measured levels of main-group defects in bulk crystals, placed in the middle of such stacks' channels, HSE06 gave a value for 43, and was 0.13 eV off on average (7% of the gap). That missed our marks, but beat predicting no change between like cases. Against 24 measured levels of transition metals placed likewise, HSE06 was 0.18 eV off on average (13% of the gap). That passed our check. Against 9 measured levels in insulators, which are less surely assigned, HSE06 gave a value for 7, and was 0.54 eV off on average (8% of the insulator's calculated gap), mostly too low. That missed our marks, but beat predicting no change between like cases. Against 36 measured valence offsets at insulators, HSE06 was 0.73 eV off on average (36% of their size), mostly too low. That missed our marks, but beat predicting no change between like cases. HSE06's isotropic hyperfine couplings were a median of 22% from 9 measured ones. That missed our marks, but beat predicting no change between like cases. A 4×4 k-mesh moved r²SCAN's formation energies of seven defects by up to 0.03 eV (about 1%) in a stack on Si that is 12 Å wide, and a Si vacancy's by 0.18 eV (about 5%) in one of 11 Å. The search for forms had one round unless the method says two, and it can miss a lower one, above all in a glass. After one round, a harder search put some charge over 0.1 eV lower in r²SCAN in 18 of 70 random defects, by 0.55 eV on average (19% of those formation energies) and up to 1.3. After two, a third round did so in 8 of 50 others, by 0.47 eV on average (23% of those formation energies) and up to 1.0. A state with fewer than two unpaired electrons had our DFT code's light search for lower electronic states, and its standard one lowered none of 180 such states. In 139 defects, VASP's r²SCAN levels on the same structures differed by 0.02 eV on average (0.8% of the first layer's HSE06 gap). In 73 cases drawn at random, a wider search from another seed found a passivated form over 0.1 eV lower in r²SCAN for 21, by up to 3.44 eV (74% of its binding energy). In 69 cases, VASP's r²SCAN binding energy on the same structures differed by 0.03 eV on average (0.5%).", "notes": ["The lone interstitial: In HSE06's charge −1 it brings the new bonds In3–O212, Al128–F231, Al133–O230, Al139–O204, Al155–O221 and Al164–F231. Charge +1 is lower in part of the gap, with holes in a new bond between two of the stack's anions beside the F.", "Bare: In HSE06 these atoms have left their sites in the clean stack, by up to 2.2 Å: in charge +2, Al164. The energies and levels of such a charge include that rearrangement.", "Bare: No vacancy was annealed. An ionic glass can close up around an ionised one, so charge +2 may reach lower forms, which would raise its levels. In two bulk cells of amorphous IGZO, anneals gained 0.5 to 0.9 eV, though much of that may have been the glass's own ageing.", "Bare: The defect may have further levels in its own layer's wider gap, since a charge whose orbital lies in the bands of bixbyite In₂O₃ can't be kept on it here.", "Bare: A level within about 1 eV of an edge of amorphous Al₂O₃ may be that of a carrier which the glass traps by itself, beside the defect.", "Bare: At a level outside the gap of bixbyite In₂O₃, one of the two charges would in time give its carrier to those bands. It stays at the defect here, since this thin cell's gap is wider or its own atoms hold it.", "With the passivant: Other charges were tried only in r²SCAN, which gave none that HSE06 took up. This cell can't show a shallow level.", "With the passivant: The defect may have further levels in its own layer's wider gap, since a charge whose orbital lies in the bands of bixbyite In₂O₃ can't be kept on it here."], "conventions": "Edges, levels and orbitals count from each functional's own valence edge of bixbyite In₂O₃, where that layer comes nearest to the bare defect, though a lone interstitial inside that layer counts from the edge at its own place. A built-in field makes that edge vary with depth, which moves any energy that changes the charge. A binding energy is what it takes to remove the passivant, and a reaction energy is negative where passivation gives energy off. An energy at an edge or at mid-gap has the Fermi level there in bixbyite In₂O₃, and each defect in its lowest held charge. Atoms keep their numbers in the clean stack, added ones follow those, and z runs across the layers. Each near atom is at its periodic image nearest the defect, so a bond may cross the cell's edge. An IAO charge is an atom's charge in our DFT code's intrinsic atomic orbitals.", "band_edges_eV": {"HSE06": {"bixbyite In₂O₃": {"valence": 0.0, "conduction": 2.6}, "amorphous Al₂O₃": {"valence": -0.1, "conduction": 5.34}}, "HISS": {"bixbyite In₂O₃": {"valence": 0.0, "conduction": 3.55}, "amorphous Al₂O₃": {"valence": -0.17, "conduction": 6.33}}, "TASK": {"bixbyite In₂O₃": {"valence": 0.0, "conduction": 2.67}, "amorphous Al₂O₃": {"valence": -0.04, "conduction": 6.07}}, "r²SCAN": {"bixbyite In₂O₃": {"valence": 0.0, "conduction": 1.67}, "amorphous Al₂O₃": {"valence": 0.02, "conduction": 4.4}}, "G₀W₀ from HSE06, in the bulk crystal, on HSE06's scale, with no like correction to the defect's levels": {"known_error": "G₀W₀'s edges aren't shown to be better than the hybrids'. It has no vertex terms or vibrations, its gap of Si is 1.41 eV, or 26% over the 1.12 measured at room temperature, and a start from r²SCAN made seven crystals' gaps 6 to 15% narrower.", "bixbyite In₂O₃": {"valence": -0.86, "conduction": 2.54}}}, "binding_energy_eV": {"against 2 free F atoms": {"with both in charge 0": {"HSE06": 11.75, "HISS": 12.22, "r²SCAN": 12.36}, "at the valence edge": {"HSE06": 3.02, "r²SCAN": 5.19}, "at mid-gap": {"HSE06": 5.63, "HISS": 5.55, "r²SCAN": 6.85}, "at the conduction edge": {"HSE06": 8.23, "HISS": 9.1, "r²SCAN": 8.52}}}, "reaction_energy_at_mid-gap_eV": {"exchanging atoms with F₂ molecules": {"HSE06": -4.07, "HISS": -4.25, "r²SCAN": -5.14}}, "effect on the gap of bixbyite In₂O₃": {"bare, it has the charge +2 across the gap, as a fixed charge or an ionised donor; with the passivant, it is neutral across the gap": ["HSE06", "HISS", "r²SCAN"]}, "lowest_held_charges_as_the_Fermi_level_rises_through_that_gap": {"bare": {"HSE06": ["+2"], "HISS": ["+2"], "TASK": ["+2"], "r²SCAN": ["+2"]}, "passivated": {"HSE06": ["0"], "HISS": ["0"], "r²SCAN": ["0"]}}, "charge_transition_levels_eV": {"bare": {"+2/0": {"HSE06": 4.36, "HISS": 5.11, "TASK": 3.93, "r²SCAN": 3.59}}, "passivated": "No deep level was found."}, "agreement_of_the_functionals": {"spread_of_the_binding_energy_at_mid-gap": "1.30 eV, or 23% of HSE06's binding energy", "all_give_the_reaction_with_the_elements_one_sign": true, "all_give_one_effect_on_the_gap": true}, "bare_at_mid-gap_in_HSE06": [{"charge": "+2", "net_spin_moment_mu_B": 0, "atoms": [{"atom": "Al140", "bonds_angstrom": {"O227": 1.706, "O224": 1.729, "O205": 1.802, "O216": 1.808}, "bond_angles_degrees": [99.5, 100.3, 104.5, 111.1, 114.0, 123.1], "iao_charge": 1.3, "iao_charge_in_the_clean_stack": 1.31}, {"atom": "Al143", "bonds_angstrom": {"O113": 1.766, "O206": 1.782, "O120": 1.783, "O114": 1.811}, "bond_angles_degrees": [90.2, 96.5, 106.3, 114.3, 117.7, 122.9], "iao_charge": 1.37, "iao_charge_in_the_clean_stack": 1.31}, {"atom": "Al164", "bonds_angstrom": {"O196": 1.838, "O225": 1.911, "O171": 1.935, "O221": 1.949, "O199": 1.975, "O180": 2.046}, "iao_charge": 1.3, "iao_charge_in_the_clean_stack": 1.33}, {"atom": "In47", "bonds_angstrom": {"O98": 2.043, "O205": 2.087, "O99": 2.095, "O118": 2.136, "O216": 2.426}, "iao_charge": 1.26, "iao_charge_in_the_clean_stack": 1.26}, {"atom": "O219", "bonds_angstrom": {"Al160": 1.782, "Al130": 2.037, "In43": 2.123}, "bond_angles_degrees": [103.0, 119.6, 125.9], "iao_charge": -0.84, "iao_charge_in_the_clean_stack": -0.87}, {"atom": "In48", "bonds_angstrom": {"O172": 2.059, "O97": 2.073, "O100": 2.09, "O114": 2.117, "O193": 2.4}, "iao_charge": 1.27, "iao_charge_in_the_clean_stack": 1.26}, {"atom": "O206", "bonds_angstrom": {"Al143": 1.782, "Al156": 1.804, "In46": 2.156}, "bond_angles_degrees": [96.7, 127.1, 136.1], "iao_charge": -0.87, "iao_charge_in_the_clean_stack": -0.82}, {"atom": "Al125", "bonds_angstrom": {"O184": 1.717, "O201": 1.828, "O223": 1.828, "O200": 1.854}, "bond_angles_degrees": [92.8, 97.5, 97.6, 109.9, 117.6, 141.5], "iao_charge": 1.35, "iao_charge_in_the_clean_stack": 1.33}], "distances_across_the_defect_angstrom": {"Al140–Al143": 3.9, "Al140–Al164": 4.9, "Al143–Al164": 5.12}, "new_bonds_angstrom": {"In41–O190": 2.5, "Al130–O219": 2.04, "Al140–O216": 1.81, "Al153–O215": 1.95, "Al164–O180": 2.05, "Al164–O196": 1.84, "Al164–O221": 1.95}, "broken_bonds_angstrom": {"In47–O219": 2.55, "In48–O206": 3.11, "Al125–O215": 2.52, "Al133–O196": 2.91, "Al148–O210": 2.54, "Al150–O165": 2.68, "Al150–O196": 3.23, "Al156–O180": 2.65, "Al164–O184": 3.51}, "largest_move_of_a_host_atom_angstrom": {"within 5 Å": 2.19, "beyond": 0.75}, "included_correction_for_periodic_images_eV": 0.11}], "passivated_in_HSE06": [{"charge": "0", "net_spin_moment_mu_B": 0, "atoms": [{"atom": "F231", "bonds_angstrom": {"Al143": 1.764, "Al140": 1.97}, "bond_angles_degrees": [139.3], "iao_charge": -0.5}, {"atom": "F232", "bonds_angstrom": {"Al127": 1.824, "Al121": 1.915}, "bond_angles_degrees": [94.5], "iao_charge": -0.52}, {"atom": "Al140", "bonds_angstrom": {"O227": 1.734, "O224": 1.773, "O205": 1.792, "O216": 1.946, "F231": 1.97}, "iao_charge": 1.31, "iao_charge_in_the_clean_stack": 1.31}, {"atom": "Al143", "bonds_angstrom": {"F231": 1.764, "O120": 1.808, "O114": 1.865, "O206": 1.91, "O113": 1.968}, "iao_charge": 1.35, "iao_charge_in_the_clean_stack": 1.31}, {"atom": "Al164", "bonds_angstrom": {"O225": 1.802, "O199": 1.859, "O221": 1.908, "O184": 1.918, "O171": 1.963}, "iao_charge": 1.34, "iao_charge_in_the_clean_stack": 1.33}, {"atom": "Al148", "bonds_angstrom": {"O230": 1.769, "O170": 1.818, "O191": 1.821, "O198": 1.864, "O210": 2.011}, "iao_charge": 1.3, "iao_charge_in_the_clean_stack": 1.27}, {"atom": "O165", "bonds_angstrom": {"Al155": 1.777, "Al133": 1.917, "Al150": 2.05, "Al128": 2.189}, "bond_angles_degrees": [80.0, 83.8, 88.6, 88.9, 129.7, 138.5], "iao_charge": -0.87, "iao_charge_in_the_clean_stack": -0.86}], "distances_across_the_defect_angstrom": {"Al140–Al143": 3.5, "Al140–Al164": 4.07, "Al143–Al164": 4.09}, "new_bonds_angstrom": {"Al121–F232": 1.91, "Al127–F232": 1.82, "Al128–O165": 2.19, "Al140–O216": 1.95, "Al140–F231": 1.97, "Al143–F231": 1.76, "Al164–O221": 1.91}, "broken_bonds_angstrom": {"Al148–O165": 2.6}, "largest_move_of_a_host_atom_angstrom": {"within 5 Å": 0.91, "beyond": 0.19}, "included_correction_for_periodic_images_eV": 0.0, "near_atoms_angstrom": {"Al140": [0.22, -0.36, -0.88], "O224": [-0.37, -0.47, 0.78], "F231": [1.38, 1.06, -0.16], "O227": [-0.6, 0.82, -1.86], "O216": [-0.98, -1.79, -1.43], "O205": [1.49, -1.18, -1.85], "O171": [2.61, -1.63, 0.66], "O230": [-1.31, -1.63, 2.76], "Al143": [2.55, 2.25, -0.72], "F232": [-2.92, -1.93, -0.09], "O225": [1.38, -1.44, 2.97], "Al164": [2.77, -0.52, 2.28], "Al127": [-1.65, -3.2, -0.44], "O113": [1.09, 3.27, -1.56], "O184": [2.18, 1.18, 2.93], "O206": [3.64, 0.77, -1.25], "O199": [4.07, 0.38, 1.3], "O120": [3.19, 3.03, 0.78], "Al148": [-1.53, -3.05, 3.8], "O117": [4.62, -1.85, -1.4], "O188": [-2.9, -4.28, 0.41], "O114": [3.66, 3.42, -1.67], "O170": [-0.6, -4.4, 3.03], "Al121": [-4.4, -3.13, -0.33], "O194": [-3.58, -3.7, -1.87], "O221": [4.25, -0.84, 3.45], "Al133": [-4.37, -2.08, 2.7], "O180": [-5.05, -2.17, 1.08], "O210": [-3.27, -3.62, 2.96], "O191": [-0.31, -2.63, 5.08], "O165": [-3.77, -1.92, 4.52], "Al155": [-3.68, -0.48, 5.56], "Al128": [4.26, -2.06, 4.99], "O198": [-2.18, -4.25, 5.07], "Al150": [-3.95, -3.95, 4.72]}}], "higher_forms_with_the_passivant": {"charge 0": {"r²SCAN": [{"eV_higher": 0.23, "net_spin_moment_mu_B": 0, "new_bonds_angstrom": {"O117–Al160": 2.02, "Al134–F232": 1.84, "Al140–O216": 1.98, "Al140–F231": 2.06, "Al143–F232": 1.84, "Al164–O221": 1.91}, "broken_bonds_angstrom": {"Al143–O206": 3.31, "Al148–O165": 2.46}}, {"eV_higher": 0.3, "net_spin_moment_mu_B": 0, "new_bonds_angstrom": {"Al121–F232": 1.93, "Al127–O194": 2.25, "Al143–F231": 1.85, "Al164–F231": 1.93}}, {"net_spin_moment_mu_B": 0, "new_bonds_angstrom": {"Al140–O216": 1.85, "Al143–F231": 1.75, "Al161–F232": 1.75, "Al164–O224": 1.93, "Al164–F231": 2.01}, "broken_bonds_angstrom": {"Al156–O206": 2.47, "Al161–O224": 2.57}}, {"eV_higher": 0.59, "net_spin_moment_mu_B": 0, "new_bonds_angstrom": {"In41–F231": 2.29, "In46–F231": 2.29, "Al140–O216": 1.85, "Al143–F231": 1.75, "Al164–F232": 1.85}, "broken_bonds_angstrom": {"O113–Al143": 2.93}}]}}, "charges_tried_and_not_held_with_the_passivant": {"r²SCAN": {"+2": "the charge or a change of bonds went elsewhere in the stack", "+1": "the charge or a change of bonds went elsewhere in the stack"}}, "run_times": ["r²SCAN relaxation in our DFT code, 54 runs (229 to 231 atoms): 55 to 1,258 s each on 16 vCPUs (AMD EPYC, Intel Xeon).", "search of the defect's forms with the learned potential PET-MAD, 6 runs (229 to 231 atoms): 260 to 579 s each on 16 vCPUs (AMD EPYC, Intel Xeon).", "r²SCAN single point with a search for lower states in our DFT code, 8 runs (229 to 231 atoms): 100 to 514 s each on 16 vCPUs (AMD EPYC, Intel Xeon).", "r²SCAN rough single points on the proposed forms in our DFT code, 20 runs (229 to 231 atoms): 41 to 177 s each on 16 vCPUs (AMD EPYC, Intel Xeon).", "relaxations with a learned potential, and not DFT, 10 runs (229 to 231 atoms): 7 to 28 s each on one shared H100.", "HSE06 relaxation in our DFT code, 6 runs (229 to 231 atoms): 186 to 1,247 s each on 16 vCPUs (AMD EPYC, AMD EPYC 9755, Intel Xeon).", "HSE06 single point with a search for lower states in our DFT code, 4 runs (229 to 231 atoms): 371 to 672 s each on 32 vCPUs (AMD EPYC, Intel Xeon).", "HISS single point with a search for lower states in our DFT code, 4 runs (229 to 231 atoms): 462 to 992 s each on 32 vCPUs (AMD EPYC, AMD EPYC 9755, Intel Xeon).", "TASK single point with a search for lower states in our DFT code, 3 runs (229 to 230 atoms): 94 to 157 s each on 16 vCPUs (AMD EPYC, Intel Xeon).", "HSE06 relaxation in our DFT code, 4 runs (231 atoms): 12 to 23 s each on one H200.", "HSE06 single point with a search for lower states in our DFT code, 3 runs (231 atoms): 26 to 43 s each on one H200."]}